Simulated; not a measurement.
{"formula": "Na5SbO5", "space_group": "C2/c", "property": "refractive index and optical absorption", "method": {"name": "r²SCAN by independent particles, moved to HSE06's gap, without excitons, local fields, phonons or spin–orbit coupling", "program": "dft", "known_error": "In our tests on 54 crystals with direct gaps over 1.2 eV, it missed the refractive index measured below the gap by 3% on average, while Abbe numbers were about a quarter too high, and absorption near the edge was often only half the measured."}, "notes": ["If p, d or f levels of Sb form a band edge, spin–orbit coupling mixes them, which can brighten a weak or forbidden transition, though not one that parity forbids, and can shrink the spread between polarisations.", "The onsets share the error of HSE06's gap. In our tests on 31 oxides and halides of Zn, Cd, Ga, In, Ge, Sn or Sb, HSE06's gap was nearly always narrower than the measured one, by 0.55 eV on average.", "The remaining notes are on the crystal's structure and ground state.", "The gap in r²SCAN is typically 20 to 30% too narrow, by our tests."], "values": {"refractive_index_at_long_wavelengths": 1.65, "electronic_permittivity": 2.73, "refractive_index_at_589_nm": 1.69, "refractive_index_at_589_nm_by_polarisation": {"along b": 1.65, "at 51° from a": 1.7, "at 33° from c": 1.71}, "birefringence_at_long_wavelengths": 0.053, "birefringence_at_589_nm": 0.06, "abbe_number": 25, "onset_of_direct_absorption_at_1_per_μm_eV": 3.9, "onset_above_band_gap_eV": 0.49, "onset_of_direct_absorption_at_10_per_μm_eV": 4.54, "direct_absorption_at_589_nm_per_μm": 0, "efficiency_of_an_ideal_solar_cell_0.5_μm_thick_by_direct_absorption_percent": 0.1}, "structure": {"cell": {"a": 6.317, "b": 9.993, "c": 10.154, "beta": 107.46}, "sites": [["Na", "4e", 0, 0.169, 0.25], ["Na", "8f", 0.1633, 0.3511, 0.0779], ["Na", "8f", 0.1706, 0.1173, 0.5515], ["Sb", "4e", 0, 0.5944, 0.25], ["O", "4e", 0, 0.4019, 0.25], ["O", "8f", 0.1371, 0.3402, 0.6138], ["O", "8f", 0.204, 0.111, 0.1057]], "relaxed_in": "r²SCAN", "starting_structure": "a guess, made by putting other elements into another crystal's structure, and relaxing or resizing it with learned potentials"}, "ground_state": {"method": "r²SCAN", "program": "dft", "energy_above_hull_meV_per_atom": 0, "magnetic_order": "none"}, "notes_on_the_results": {"notes": ["Every transition is moved up by 1.11 eV, which makes the least direct gap 3.41 eV, as in HSE06. That is also its band gap.", "The transition across r²SCAN's least direct gap, at Γ, is forbidden or nearly so: its Kane energy 2|p|²/m is under 0.01 eV. The first transition at that point whose mean Kane energy is 1 eV or more lies 0.46 eV higher.", "Direct absorption that is under 1 per μm, but can still matter in a thick piece, begins at the least direct gap of 3.41 eV.", "Some polarisation reaches 1 per μm at 3.87 eV, and at 4.11 eV all of them do, a spread of 0.24 eV. The first polarisation lies nearly perpendicular to the bc plane and the last along b, 90° apart.", "Up to 10 eV, the mean ε₂, smoothed by 0.1 eV, has peaks of 1.6 at 5.7 eV, 1.4 at 7.1 eV and 3.0 at 8.8 eV."]}, "run_times": {"this_property": ["HSE06 single point with band energies (22 atoms, 45 k-points, bands at 5 k-points): 16 s on 16 vCPUs (AMD EPYC).", "r²SCAN single point with independent-particle optics (22 atoms, 63 k-points, 156 bands, k·p interpolation between the k-points): 1.7 min on 4 vCPUs (Intel Xeon).", "r²SCAN single point with independent-particle optics (22 atoms, 63 k-points, 1 k-point for the optics, 32 empty bands): 36 s on 4 vCPUs (Intel Xeon).", "Together these used 13 vCPU-minutes."]}}